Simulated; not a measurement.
{"formula": "V3Co2Rh3", "space_group": "Pmmm", "property": "electric field gradients and quadrupole couplings", "method": {"name": "r²SCAN", "program": "dft", "known_error": "In our tests on 74 crystals, none a known magnet or with a U, 83 quadrupole couplings lay typically 10% from the measured ones, but small ones can be far off, and in four salts with nearly degenerate d orbitals Fe's Mössbauer splittings were mostly 1.6 to 3 times too large."}, "notes": ["The gradients are for atoms at rest. Vzz is the tensor's principal value of largest size. A coupling is the size of eQVzz/h, for the isotope's tabulated quadrupole moment Q (Stone, IAEA, INDC(NDS)-0833, 2021). A site's number counts its element's sites in the structure's order.", "The gradients are those of the magnetic state, whose order, uneven filling of the orbitals or slight distortion can give a site a gradient or an asymmetry that the structure's symmetry forbids. Where it makes a site's atoms differ, the largest is given. An NQR line leaves out the hyperfine field of that order, which would split it.", "The remaining notes are on the crystal's structure and ground state.", "r²SCAN puts the magnetic metals Cr, Fe and Co too low in energy beside many of their compounds, so one that has been made can seem unstable, most of all where that element is among its competing phases.", "r²SCAN can give a metal moments that are too large, or that the real one lacks, and can choose the wrong order."], "caution": "Some of these results are doubtful; see the notes after them.", "structure": {"cell": {"a": 3.642, "b": 3.779, "c": 7.391}, "sites": [["V", "1a", 0, 0, 0], ["V", "2r", 0, 0.5, 0.2572], ["Co", "2s", 0.5, 0, 0.2519], ["Rh", "1c", 0, 0, 0.5], ["Rh", "1f", 0.5, 0.5, 0], ["Rh", "1h", 0.5, 0.5, 0.5]], "relaxed_in": "r²SCAN", "starting_structure": "a calculated one from the Alexandria database"}, "values": {"sites": {"V1": {"Vzz_1e21_V_per_m2": 0.82, "asymmetry": 0.91, "Vzz_axis": "at 60° to its shortest bond (to Co)", "isotope": "51V", "quadrupole_coupling_size_MHz": 1.03, "highest_NQR_line_MHz": 0.202}, "V2": {"Vzz_1e21_V_per_m2": 0.55, "asymmetry": 0.85, "Vzz_axis": "along a", "isotope": "51V", "quadrupole_coupling_size_MHz": 0.689, "highest_NQR_line_MHz": 0.136}, "Co": {"Vzz_1e21_V_per_m2": 1.7, "asymmetry": 0.17, "isotope": "59Co", "quadrupole_coupling_size_MHz": 17.3, "highest_NQR_line_MHz": 3.7}, "Rh1": {"Vzz_1e21_V_per_m2": 3.0, "asymmetry": 0.35}, "Rh2": {"Vzz_1e21_V_per_m2": 1.31, "asymmetry": 0.51}, "Rh3": {"Vzz_1e21_V_per_m2": -4.88, "asymmetry": 0.76}}}, "ground_state": {"method": "r²SCAN", "program": "dft", "energy_above_hull_meV_per_atom": 100, "magnetic_order": "antiferromagnetic"}, "notes_on_the_results": {"notes": ["By Löwdin's projections, V1's d orbitals hold 3.89 electrons, and dxy + dx²−y² − (dxz + dyz)/2 − dz² is +0.13, with z along the axis of Vzz; V2's d orbitals hold 3.88 electrons, and dxy + dx²−y² − (dxz + dyz)/2 − dz² is +0.07, with z along the axis of Vzz. These counts move charge from anions to cations, so they compare only between sites with like neighbours, and to about 0.03 electron. A positive imbalance makes Vzz more positive, but uneven p orbitals, which aren't counted, often outweigh it.", "At Co, Rh1, Rh2 and Rh3, a coarser mesh of k-points may change the gradient by up to a quarter, or by 0.04 × 10²¹ V/m² where it is small.", "Where the asymmetry is near 1, Vzz's sign and axis say little.", "The remaining notes are on the crystal's structure and ground state.", "In its magnetic order, a distortion strains the crystal by up to 0.4%, which is averaged out in the structure that is given."]}, "run_times": {"this_property": ["r²SCAN single point with electric field gradients, 2 runs (16 atoms, spin-polarised): 85 s (450 k-points) and 2.6 min (864 k-points) on 16 vCPUs (Intel Xeon).", "r²SCAN single point (16 atoms, 450 k-points, spin-polarised): 1.7 min on 16 vCPUs (Intel Xeon).", "Together these used 92 vCPU-minutes."]}}